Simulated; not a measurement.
{"formula": "Ba3NiRu2O9", "space_group": "P6_3/mmc", "property": "magnetic ground state among collinear orders", "method": {"name": "r²SCAN+U (U = 2.4 eV on Ni)", "program": "dft", "known_error": "On oxides and halides with a U in our tests, it told rightly whether a magnet has a net moment or is an antiferromagnet in 158 of 184, missed measured ordered moments by 0.3 μB on average, and gave an order to 10 of 11 that really have none. Its competing phases and elements may have used one too. Put on one zero, their energies agreed within 0.13 meV per atom in nine of ten, but about one magnetic run in fifty ended in another state."}, "notes": ["The moments are spins alone, and a site's is that within a sphere whose radius is about 0.4 of its atom's shortest bond. That holds only a third to three quarters of a 4d or 5d ion's spin.", "A label such as O2 counts that element's sites, in the structure's order."], "caution": "Some of these results are doubtful; see the notes after them.", "structure": {"cell": {"a": 5.757, "c": 14.155}, "sites": [["Ba", "2b", 0, 0, 0.25], ["Ba", "4f", "1/3", "2/3", 0.0889], ["Ni", "2a", 0, 0, 0], ["Ru", "4f", "1/3", "2/3", 0.6538], ["O", "6h", 0.5163, 0.0326, 0.25], ["O", "12k", 0.1708, 0.3416, 0.5832]], "relaxed_in": "r²SCAN+U (U = 2.4 eV on Ni)", "starting_structure": "a calculated one from the Materials Project"}, "values": {"magnetic_order": "antiferromagnetic", "kind_of_order_is_decided_in_this_method": true, "net_moment_μB_per_formula_unit": 0.0, "site_moments_μB": {"Ni": [1.72, -1.72], "Ru": [1.41, -1.41], "O2": [0.24, -0.24, 0.19, -0.19]}, "list_of_orders": [{"order": "the ground state's order (spins opposed in all of the Ru–Ru pairs at 2.73 Å, 1/3 of the Ni–Ru pairs at 3.97 Å and all of the Ni–Ni pairs at 7.08 Å)", "energy_meV_per_magnetic_atom": -28}, {"order": "spins opposed in all of the Ru–Ru pairs at 2.73 Å, none of the Ni–Ru pairs at 3.97 Å and all of the Ni–Ni pairs at 7.08 Å", "energy_meV_per_magnetic_atom": -26}, {"order": "spins opposed in all of the Ru–Ru pairs at 2.73 Å, half of the Ni–Ru pairs at 3.97 Å and none of the Ni–Ni pairs at 7.08 Å", "energy_meV_per_magnetic_atom": -25}, {"order": "parallel spins", "energy_meV_per_magnetic_atom": 0}, {"order": "spins opposed in all of the Ru–Ru pairs at 2.73 Å, all of the Ni–Ru pairs at 3.97 Å and all of the Ni–Ni pairs at 7.08 Å", "energy_meV_per_magnetic_atom": 16.7}, {"order": "Ni opposed to Ru (spins opposed in none of the Ru–Ru pairs at 2.73 Å, all of the Ni–Ru pairs at 3.97 Å and none of the Ni–Ni pairs at 7.08 Å)", "energy_meV_per_magnetic_atom": 44}]}, "ground_state": {"method": "r²SCAN+U", "program": "dft", "energy_above_hull_meV_per_atom": 0}, "notes_on_the_results": {"notes": ["By their coarse meshes of k-points, the list's energies can be several meV off.", "Spins are opposed in all of the Ru–Ru pairs at 2.72 Å. The spins form alternating (102) layers, 1.1 to 1.5 Å apart. The pairs that O bridges at over 140° are Ni–O–Ru at 3.97 Å (177°), 1/3 opposed.", "This is the lowest state found from 19 collinear starts. The list's distances and energies, per Ni or Ru atom, are from rougher runs with fewer k-points, on the structure relaxed from parallel spins. With the two compared states relaxed and with the full k-points, this state lies 31 meV per Ni or Ru atom below parallel spins. The list leaves out further states, from −25 up.", "By our own fit to the orders' energies, the couplings compete. So a non-collinear order, which this search leaves out, may be lower on the undistorted crystal, although this order's distortion can make up for that.", "In its magnetic order, a distortion shifts atoms by up to 0.05 Å, which is averaged out in the structure that is given.", "The crystal has moments on Ru, which has no U, and in our tests on such compounds the gap in r²SCAN+U was typically a third of HSE06's.", "The ground state leaves out spin–orbit coupling, which is strong on Ru, and can change or remove the moments, and with them the order and any gap."]}}